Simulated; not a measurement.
{"reaction": "PtMe2(PMe3)2 → PtMe2(PMe3) + PMe3", "what": "Loss of PMe3 from dimethylbis(trimethylphosphine)platinum as a neutral molecule, in the gas", "ligands": {"Me": "methyl", "PMe3": "trimethylphosphine"}, "about": "Each species is calculated as one uncharged molecule in vacuum, in its lowest form found, whatever its form in a real solid, liquid or vapour. Molecules are chosen to fill series, and some have never been made.", "series": ["Loss of PMe3 from MMe2(PMe3)2 as a neutral molecule, in the gas"], "method": {"program": "The DFT code, in Gaussian basis sets, with all electrons and scalar relativity (X2C).", "structures": "Shapes, conformers and spins were searched with the learned potential OrbMol-v2. The lowest few of each spin were then relaxed in PBE0-D3(BJ), which also gave the harmonic vibrations. That used x2c-TZVPPall on C and H, and the energies' basis on other atoms.", "energies": "Single points on those structures, each with a search for lower electronic states, in x2c-TZVPPall (quadruple zeta from K on) with added diffuse functions, and with no counterpoise correction. Open shells are unrestricted, and so is a singlet where that lowers it. Each species has the spin that is lowest in ωB97M-V, which is the main method. ωB97M(2) is a double hybrid. Its second-order term can fail badly for a partly filled d shell, above all in the first row.", "CCSD(T)": "On restricted Hartree–Fock orbitals, in x2c-TZVPPall, plus MP2's change on going to x2c-QZVPPall with added diffuse functions. Hf to Hg instead have cc-pwCVTZ-PP and cc-pwCVQZ-PP, with core potentials. The valence is correlated, with any shells just under it, and the rest is frozen. It isn't extrapolated to a complete basis.", "thermal_terms": "An ideal gas at 1 bar, of rigid rotors with PBE0-D3(BJ)'s unscaled harmonic vibrations. The entropy of modes under about 100 cm⁻¹ is damped by Grimme's formula. Only one conformer counts, so entropies and free energies of floppy molecules are rough. All the methods share these terms, and the spin–orbit shift.", "charges_and_bond_orders": "Intrinsic charges and spin populations come from the DFT code's own form of intrinsic atomic orbitals, and bond orders are Wiberg–Mayer indices in similar orbitals.", "spin_orbit_coupling": "Its shift is that of self-consistent two-component PBE0, in a triple-zeta basis with spin–orbit core potentials on heavy atoms. A light degenerate radical has its first-order lowering instead, and a free F, Cl or Br atom has its hydride's shift plus that lowering (an atom's from the DFT code's built-in PBE atom)."}, "check_against_measurements": "This reaction counts as unchecked, as the check had too few cases like it. On 25 measured binding enthalpies of neutral ligands (mostly CO on transition metals, and amines and ethers on group 13), ωB97M-V is off by a mean of 13 kJ/mol (12%), and misses the marks that were set beforehand.", "check_of_the_search": "Of 139 random reactions that were searched again, with 2.5 times the effort and other random starts, 0 of 263 species and 2 of 32 saddles came out over 4 kJ/mol lower. The largest fall in a barrier was 41 kJ/mol (13%). The reaction enthalpies moved by a mean of 0.1 kJ/mol (0.04%). That leaves out 1 whose repeat hadn't ended.", "products_less_reactants": {"enthalpy_at_298_K_kJ_per_mol": {"ωB97M-V": 188.6, "PBE0-D3(BJ)": 192.2, "r²SCAN-D4": 186.1, "ωB97M(2)": 198.5, "CCSD(T)": 187.6}, "agreement": "The 5 values agree on its sign. They span 12 kJ/mol, or 7% of ωB97M-V's.", "its_parts_kJ_per_mol": {"ωB97M-V electronic energy": 198.7, "spin–orbit shift": -1.0, "PBE0-D3(BJ) zero-point energy": -11.2, "heating to 298 K": 2.1}, "PBE0-D3(BJ)_entropy_at_298_K_J_per_mol_K": 202, "ωB97M-V_Gibbs_energy_at_1_bar_kJ_per_mol": {"298 K": 128, "500 K": 87, "700 K": 48}, "D3(BJ)_dispersion's_part_of_PBE0's_value_kJ_per_mol": 32.7}, "the_broken_bond_in_PBE0-D3(BJ)": {"ligand": "PMe3", "distances_Å": {"Pt–P": 2.267}, "bond_order": 0.52, "relaxed_force_constant_N_per_m": 194, "ligand's_intrinsic_charge_e": 0.24, "ligand's_Bader_charge_e": 0.29, "electronic_energy_to_part_the_unrelaxed_fragments_kJ_per_mol": 230, "their_relaxation_afterwards_kJ_per_mol": {"the rest": -26, "the ligand": -2}}, "ceilings_on_the_rate": {"method": "A rough ceiling, as no path was searched: the equilibrium constant, times the rate at which the two products would rejoin if every collision of hard spheres 5 Å across did so, and at most kT/h. A barrier to rejoining, a change of spin or the need to line up makes the real rate lower, perhaps by powers of ten. It's the forward rate alone, in the high-pressure limit, so a small molecule at a reactor's pressure can be far slower, and a surface far faster. The rates aren't checked against measurements, and an error of 10 kJ/mol changes one 8-fold at 300 °C. The methods share their entropies, whose error can be tenfold too, and isn't in the spread.", "200 °C": {"log10_of_the_rate_per_s": {"ωB97M-V": -0.6, "PBE0-D3(BJ)": -1.0, "r²SCAN-D4": -0.3, "ωB97M(2)": -1.6, "CCSD(T)": -0.4}, "spread_across_methods_in_powers_of_ten": 1.4, "in_ωB97M-V": {"set_by": "the products' parting", "ΔH_kJ_per_mol": 186, "log10_of_the_prefactor_of_exp(−ΔH/RT)_per_s": 20.0}}, "300 °C": {"log10_of_the_rate_per_s": {"ωB97M-V": 3.0, "PBE0-D3(BJ)": 2.7, "r²SCAN-D4": 3.2, "ωB97M(2)": 2.1, "CCSD(T)": 3.1}, "spread_across_methods_in_powers_of_ten": 1.1, "in_ωB97M-V": {"set_by": "the products' parting", "ΔH_kJ_per_mol": 185, "log10_of_the_prefactor_of_exp(−ΔH/RT)_per_s": 19.9}}, "400 °C": {"log10_of_the_rate_per_s": {"ωB97M-V": 5.5, "PBE0-D3(BJ)": 5.2, "r²SCAN-D4": 5.7, "ωB97M(2)": 4.7, "CCSD(T)": 5.6}, "spread_across_methods_in_powers_of_ten": 1.0, "in_ωB97M-V": {"set_by": "the products' parting", "ΔH_kJ_per_mol": 184, "log10_of_the_prefactor_of_exp(−ΔH/RT)_per_s": 19.8}}}, "species": [{"species": "PtMe2(PMe3)2", "name": "dimethylbis(trimethylphosphine)platinum", "formula": "C8H24P2Pt", "spin": "singlet", "spins_tried": ["singlet", "triplet"], "starts_relaxed": {"by the learned potential": 38, "by DFT, until clearly higher": 5}, "in_PBE0-D3(BJ)": {"bonds_to_the_centre": [{"ligand": "Me", "count": 2, "distances_Å": {"Pt–C": 2.095}, "bond_order": 0.57, "relaxed_force_constant_N_per_m": 215, "ligand's_intrinsic_charge_e": -0.4}, {"ligand": "PMe3", "count": 2, "distances_Å": {"Pt–P": 2.267}, "bond_order": 0.52, "relaxed_force_constant_N_per_m": 194, "ligand's_intrinsic_charge_e": 0.24}], "angles_degrees": {"C–Pt–C": [83], "C–Pt–P": [86, 169], "P–Pt–P": [105]}, "centre's_charge_e": {"intrinsic": 0.33, "Bader": 0.01}, "dipole_moment_D": 5.21, "highest_filled_level_eV": -5.89, "orbital_gap_eV": 5.5, "zero_point_energy_kJ_per_mol": 796.1, "entropy_at_298_K_J_per_mol_K": 587, "strongest_harmonic_infrared_bands_[cm⁻¹,km/mol]": [[958, 297], [977, 104], [3014, 143], [3053, 90], [3083, 80]], "atoms_Å": "Pt 0.000 0.000 0.000; C -0.810 1.861 -0.518; H -1.329 2.283 0.345; H -1.557 1.709 -1.304; H -0.110 2.621 -0.878; C -1.754 -0.162 1.134; H -2.070 -1.171 1.417; H -2.582 0.293 0.585; H -1.626 0.410 2.060; C 1.189 1.093 -3.019; P 1.727 0.543 -1.365; C 3.044 -0.631 -1.844; C 2.732 1.947 -0.780; H 0.459 1.893 -2.919; H 0.708 0.257 -3.528; H 2.036 1.439 -3.615; H 3.605 -0.950 -0.967; H 2.600 -1.511 -2.312; H 3.731 -0.165 -2.553; H 3.241 1.657 0.140; H 3.472 2.246 -1.524; H 2.080 2.789 -0.553; C 0.411 -2.140 2.638; P 0.537 -2.043 0.822; C 2.169 -2.832 0.583; C -0.563 -3.389 0.268; H -0.572 -1.798 2.955; H 0.580 -3.159 2.993; H 1.159 -1.478 3.077; H 2.953 -2.177 0.965; H 2.352 -3.012 -0.475; H 2.215 -3.784 1.117; H -0.339 -4.325 0.783; H -0.436 -3.529 -0.806; H -1.599 -3.108 0.452"}}, {"species": "PtMe2(PMe3)", "name": "dimethyl(trimethylphosphine)platinum", "formula": "C5H15PPt", "spin": "singlet", "spins_tried": ["singlet", "triplet"], "starts_relaxed": {"by the learned potential": 46, "by DFT, until clearly higher": 5}, "in_PBE0-D3(BJ)": {"bonds_to_the_centre": [{"ligand": "Me", "count": 1, "distances_Å": {"Pt–C": 2.001}, "bond_order": 0.95, "relaxed_force_constant_N_per_m": 280, "ligand's_intrinsic_charge_e": -0.11}, {"ligand": "Me", "count": 1, "distances_Å": {"Pt–C": 2.043}, "bond_order": 0.61, "relaxed_force_constant_N_per_m": 239, "ligand's_intrinsic_charge_e": -0.42}, {"ligand": "PMe3", "count": 1, "distances_Å": {"Pt–P": 2.28}, "bond_order": 0.52, "relaxed_force_constant_N_per_m": 177, "ligand's_intrinsic_charge_e": 0.22}], "angles_degrees": {"C–Pt–C": [91], "C–Pt–P": [92, 177]}, "centre's_charge_e": {"intrinsic": 0.3, "Bader": 0.07}, "dipole_moment_D": 4.73, "highest_filled_level_eV": -6.03, "orbital_gap_eV": 4.65, "zero_point_energy_kJ_per_mol": 489.5, "entropy_at_298_K_J_per_mol_K": 474, "strongest_harmonic_infrared_bands_[cm⁻¹,km/mol]": [[548, 50], [954, 44], [968, 154], [2979, 44], [3139, 55]], "atoms_Å": "Pt 0.000 0.000 0.000; C 1.465 0.547 -1.249; H 1.663 -0.247 -1.967; H 2.373 0.754 -0.676; H 1.145 1.447 -1.779; C -0.298 -1.715 -1.069; H -1.126 -2.269 -0.600; H 0.577 -2.373 -1.070; H -0.579 -1.526 -2.110; C -0.991 2.112 2.589; P 0.247 1.879 1.267; C 1.815 2.040 2.186; C 0.167 3.473 0.385; H -0.806 3.028 3.154; H -1.987 2.160 2.147; H -0.960 1.261 3.270; H 1.854 2.968 2.760; H 2.647 2.020 1.480; H 1.925 1.190 2.860; H 0.950 3.500 -0.374; H 0.299 4.317 1.065; H -0.796 3.558 -0.118"}}, {"species": "PMe3", "name": "trimethylphosphine", "formula": "C3H9P", "smiles": "CP(C)C", "spin": "singlet"}], "run_times": ["search over shapes, conformers and spins, with the learned potential OrbMol-v2, 3 runs (13 to 35 atoms): 17 to 552 s each on 4 vCPUs (AMD EPYC).", "PBE0-D3(BJ) relaxations and vibrations, in the DFT code (35 atoms): 766 s on 16 vCPUs (AMD EPYC).", "single points in four functionals, with PBE0's charges and bond orders, in the DFT code (35 atoms): 359 s on 16 vCPUs (AMD EPYC).", "PBE0-D3(BJ) relaxations and vibrations, in the DFT code (22 atoms): 746 s on 8 vCPUs (AMD EPYC).", "single points in four functionals, with PBE0's charges and bond orders, in the DFT code (22 atoms): 750 s on 8 vCPUs (AMD EPYC).", "PBE0-D3(BJ) relaxations and vibrations, in the DFT code (13 atoms): 23 s on 4 vCPUs (AMD EPYC).", "single points in four functionals, with PBE0's charges and bond orders, in the DFT code (13 atoms): 56 s on 4 vCPUs (AMD EPYC).", "PBE0 single points without and with spin–orbit coupling, in the DFT code (35 atoms): 24 s on 16 vCPUs (AMD EPYC).", "CCSD(T) in a triple-zeta basis, and MP2 in a quadruple-zeta one, in the DFT code (35 atoms): 74 s on one H200.", "PBE0 single points without and with spin–orbit coupling, in the DFT code (22 atoms): 24 s on 8 vCPUs (AMD EPYC).", "CCSD(T) in a triple-zeta basis, and MP2 in a quadruple-zeta one, in the DFT code (22 atoms): 851 s on 32 vCPUs (AMD EPYC).", "PBE0 single points without and with spin–orbit coupling, in the DFT code (13 atoms): 5 s on 4 vCPUs (AMD EPYC).", "CCSD(T) in a triple-zeta basis, and MP2 in a quadruple-zeta one, in the DFT code (13 atoms): 18 s on 16 vCPUs (AMD EPYC).", "PBE0-D3(BJ) single points of the two unrelaxed fragments, in the DFT code (22 atoms): 45 s on 8 vCPUs (AMD EPYC)."]}